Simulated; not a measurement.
{"series": "Exchange of hydroxide, oxide or water for L, with a charge of 0, to give Mo(VI) with 1 × L, at a net charge of 0", "what_changes": "the ligand L", "about": "These values are gathered from the members' own records, and the series may have further members that aren't given here. A pair of members is compared in the methods that have both. The methods disagree on it if two put it in opposite orders, each by more than any stated margin, and it's otherwise too close to tell if one is within that margin. Signs are counted likewise. A percentage is null where the mean size is within the margin. Agreement between methods doesn't show that they're right.", "quantities": [{"quantity": "log₁₀ K of exchange, with 12 outer waters", "methods_and_checks": ["Single points in def2-TZVPD and SMD water, with any CCSD(T) in a local approximation (DLPNO) and near its basis limit, on B3LYP-D4's structures and vibrations of the lowest forms that a learned potential proposed, at 25 °C. Any CCSD(T) has ωB97M-V's outer waters. All methods share their arrangements, which scatter by about 6 kJ/mol a solute, so small differences between members may be chance. We found too few measured constants of this sort to check it. As a rough guide, this is the check of our binding constants. Against 553 binding constants that were measured, or follow from measured constants, ωB97M-V's values with 12 outer waters were 2.5 powers of ten off on average (50% of their mean size), with a mean error of +1.8.", {"for": ["L-lactate, as C₃H₆O₃", "L-malate, as C₄H₆O₅", "L-tartrate, as C₄H₆O₆", "acetate, as C₂H₄O₂", "acetohydroxamate, as C₂H₅NO₂", "catecholate, as C₆H₆O₂", "ethylene glycol, as C₂H₆O₂", "fluoride, as HF", "glycinate, as C₂H₅NO₂", "glycolate, as C₂H₄O₃", "malonate, as C₃H₄O₄", "maltolate, as C₆H₆O₃", "oxalate, as C₂H₂O₄", "peroxide, as H₂O₂", "phenolate, as C₆H₆O", "phosphate, as H₃PO₄", "picolinate, as C₆H₅NO₂", "salicylate, as C₇H₆O₃", "silicate, as H₄SiO₄"], "about": "The local approximation can err more for a metal's oxo ions than for other species. On seven such reactions it was within 0.04 eV of canonical CCSD(T) for four, and off by 1.0, 2.2 and 2.3 powers of ten for the rest, the last being for HMnO₄'s pKa with no outer waters, which it puts at −2.0 against the canonical −4.3 (about 50% off)."}], "members": [{"member": "8-hydroxyquinolinate, as C₉H₇NO", "note": "[MoO₂(OH)₂(H₂O)] + C₉H₇NO ⇌ [MoO₂(C₉H₆NO)(OH)(H₂O)] + H₂O.", "PBE0-D3(BJ)": 7.1, "r²SCAN-D4": 7.0}, {"member": "L-lactate, as C₃H₆O₃", "note": "[MoO₂(OH)₂(H₂O)] + C₃H₆O₃ ⇌ [MoO₂(C₃H₅O₃)(OH)(H₂O)] + H₂O.", "ωB97M-V": 6.0, "PBE0-D3(BJ)": 4.9, "r²SCAN-D4": 5.5, "CCSD(T)": 7.0}, {"member": "L-malate, as C₄H₆O₅", "note": "[MoO₂(OH)₂(H₂O)] + C₄H₆O₅ ⇌ [MoO₂(C₄H₄O₅)(H₂O)₂] + H₂O.", "PBE0-D3(BJ)": 4.1, "r²SCAN-D4": 4.2, "CCSD(T)": 6.0}, {"member": "L-tartrate, as C₄H₆O₆", "note": "[MoO₂(OH)₂(H₂O)] + C₄H₆O₆ ⇌ [MoO₂(C₄H₅O₆)(OH)(H₂O)] + H₂O.", "ωB97M-V": 7.4, "PBE0-D3(BJ)": 6.3, "r²SCAN-D4": 6.5}, {"member": "acetate, as C₂H₄O₂", "note": "[MoO₂(OH)₂(H₂O)] + C₂H₄O₂ ⇌ [MoO₂(C₂H₃O₂)(OH)(H₂O)₂].", "ωB97M-V": 3.8, "PBE0-D3(BJ)": 2.2, "r²SCAN-D4": 3.6, "CCSD(T)": 5.0}, {"member": "acetohydroxamate, as C₂H₅NO₂", "note": "[MoO₂(OH)₂(H₂O)] + C₂H₅NO₂ ⇌ [MoO₂(C₂H₄NO₂)(OH)(H₂O)] + H₂O.", "ωB97M-V": 8.7, "PBE0-D3(BJ)": 7.7, "r²SCAN-D4": 9.8}, {"member": "catecholate, as C₆H₆O₂", "note": "[MoO₂(OH)₂(H₂O)] + C₆H₆O₂ ⇌ [MoO₂(C₆H₅O₂)(OH)(H₂O)] + H₂O.", "ωB97M-V": 7.3, "PBE0-D3(BJ)": 7.0, "r²SCAN-D4": 7.4}, {"member": "citrate, as C₆H₈O₇", "note": "[MoO₂(OH)₂(H₂O)] + C₆H₈O₇ ⇌ [MoO₂(C₆H₇O₇)(OH)] + 2 H₂O.", "ωB97M-V": 7.7, "r²SCAN-D4": 8.3}, {"member": "ethylene glycol, as C₂H₆O₂", "note": "[MoO₂(OH)₂(H₂O)] + C₂H₆O₂ ⇌ [MoO₂(C₂H₅O₂)(OH)(H₂O)] + H₂O.", "ωB97M-V": 5.6, "PBE0-D3(BJ)": 4.9, "r²SCAN-D4": 6.1, "CCSD(T)": 7.1}, {"member": "fluoride, as HF", "note": "[MoO₂(OH)₂(H₂O)] + HF ⇌ [MoO₂F(OH)(H₂O)₂].", "ωB97M-V": 5.9, "PBE0-D3(BJ)": 2.8, "r²SCAN-D4": 4.2, "CCSD(T)": 6.1}, {"member": "glycinate, as C₂H₅NO₂", "note": "[MoO₂(OH)₂(H₂O)] + C₂H₅NO₂ ⇌ [MoO₂(C₂H₄NO₂)(OH)(H₂O)] + H₂O.", "ωB97M-V": 2.2, "PBE0-D3(BJ)": -0.3, "r²SCAN-D4": -0.4}, {"member": "glycolate, as C₂H₄O₃", "note": "[MoO₂(OH)₂(H₂O)] + C₂H₄O₃ ⇌ [MoO₂(C₂H₃O₃)(OH)(H₂O)] + H₂O.", "ωB97M-V": 6.8, "PBE0-D3(BJ)": 5.9, "r²SCAN-D4": 6.5}, {"member": "malonate, as C₃H₄O₄", "note": "[MoO₂(OH)₂(H₂O)] + C₃H₄O₄ ⇌ [MoO₂(C₃H₃O₄)(OH)(H₂O)] + H₂O.", "ωB97M-V": 3.1, "PBE0-D3(BJ)": 1.6, "r²SCAN-D4": 2.5}, {"member": "maltolate, as C₆H₆O₃", "note": "[MoO₂(OH)₂(H₂O)] + C₆H₆O₃ ⇌ [MoO₂(C₆H₅O₃)(OH)(H₂O)] + H₂O.", "PBE0-D3(BJ)": 6.9, "r²SCAN-D4": 8.1, "CCSD(T)": 10.0}, {"member": "oxalate, as C₂H₂O₄", "note": "[MoO₂(OH)₂(H₂O)] + C₂H₂O₄ ⇌ [MoO₂(C₂O₄)(H₂O)₂] + H₂O.", "ωB97M-V": 5.1, "PBE0-D3(BJ)": 4.8, "r²SCAN-D4": 4.7}, {"member": "peroxide, as H₂O₂", "note": "[MoO₂(OH)₂(H₂O)] + H₂O₂ ⇌ [MoO₂(O₂)(H₂O)₂] + H₂O.", "ωB97M-V": 6.1, "PBE0-D3(BJ)": 6.4, "r²SCAN-D4": 7.5, "CCSD(T)": 8.2}, {"member": "phenolate, as C₆H₆O", "note": "[MoO₂(OH)₂(H₂O)] + C₆H₆O ⇌ [MoO₂(C₆H₅O)(OH)(H₂O)₂].", "ωB97M-V": 2.4, "PBE0-D3(BJ)": 0.7, "r²SCAN-D4": 2.3}, {"member": "phosphate, as H₃PO₄", "note": "[MoO₂(OH)₂(H₂O)] + H₃PO₄ ⇌ [MoO₂(H₂PO₄)(OH)(H₂O)₂].", "ωB97M-V": 2.9, "PBE0-D3(BJ)": 0.1, "r²SCAN-D4": 0.9}, {"member": "picolinate, as C₆H₅NO₂", "note": "[MoO₂(OH)₂(H₂O)] + C₆H₅NO₂ ⇌ [MoO₂(C₆H₄NO₂)(OH)(H₂O)] + H₂O. Its record lists a doubt.", "ωB97M-V": 6.9, "PBE0-D3(BJ)": 5.5, "r²SCAN-D4": 4.7}, {"member": "salicylate, as C₇H₆O₃", "note": "[MoO₂(OH)₂(H₂O)] + C₇H₆O₃ ⇌ [MoO₂(C₇H₅O₃)(OH)(H₂O)] + H₂O.", "ωB97M-V": 6.2, "r²SCAN-D4": 6.0}, {"member": "silicate, as H₄SiO₄", "note": "[MoO₂(OH)₂(H₂O)] + H₄SiO₄ ⇌ [MoO₂(H₃SiO₄)(OH)(H₂O)₂].", "r²SCAN-D4": 2.4}]}, {"quantity": "log₁₀ K of exchange, with no outer waters", "methods_and_checks": ["Single points in def2-TZVPD and SMD water, with any CCSD(T) in a local approximation (DLPNO) and near its basis limit, on B3LYP-D4's structures and vibrations of the lowest forms that a learned potential proposed, at 25 °C. Each species' form was chosen by ωB97M-V, allowing for outer waters, and so needn't be its lowest without them, or in another method. We found too few measured constants of this sort to check it. As a rough guide, this is the check of our binding constants. Against 553 binding constants that were measured, or follow from measured constants, ωB97M-V's values with no outer waters were 9.3 powers of ten off on average (185% of their mean size), with a mean error of +9.3.", {"for": ["L-lactate, as C₃H₆O₃", "L-malate, as C₄H₆O₅", "L-tartrate, as C₄H₆O₆", "acetate, as C₂H₄O₂", "acetohydroxamate, as C₂H₅NO₂", "catecholate, as C₆H₆O₂", "ethylene glycol, as C₂H₆O₂", "fluoride, as HF", "glycinate, as C₂H₅NO₂", "glycolate, as C₂H₄O₃", "malonate, as C₃H₄O₄", "maltolate, as C₆H₆O₃", "oxalate, as C₂H₂O₄", "peroxide, as H₂O₂", "phenolate, as C₆H₆O", "phosphate, as H₃PO₄", "picolinate, as C₆H₅NO₂", "salicylate, as C₇H₆O₃", "silicate, as H₄SiO₄"], "about": "The local approximation can err more for a metal's oxo ions than for other species. On seven such reactions it was within 0.04 eV of canonical CCSD(T) for four, and off by 1.0, 2.2 and 2.3 powers of ten for the rest, the last being for HMnO₄'s pKa with no outer waters, which it puts at −2.0 against the canonical −4.3 (about 50% off)."}]}, {"quantity": "the product's shortest bond from the centre to that ligand, in Å", "methods_and_checks": ["B3LYP-D4 in C-PCM water, with no outer waters. Each species' form was chosen by ωB97M-V, allowing for outer waters, and so needn't be its lowest without them, or in another method."], "members": [{"member": "8-hydroxyquinolinate, as C₉H₇NO", "note": "In [MoO₂(C₉H₆NO)(OH)(H₂O)].", "B3LYP-D4": 2.001}, {"member": "L-lactate, as C₃H₆O₃", "note": "In [MoO₂(C₃H₅O₃)(OH)(H₂O)].", "B3LYP-D4": 1.933}, {"member": "L-malate, as C₄H₆O₅", "note": "In [MoO₂(C₄H₄O₅)(H₂O)₂].", "B3LYP-D4": 1.896}, {"member": "L-tartrate, as C₄H₆O₆", "note": "In [MoO₂(C₄H₅O₆)(OH)(H₂O)].", "B3LYP-D4": 2.035}, {"member": "acetate, as C₂H₄O₂", "note": "In [MoO₂(C₂H₃O₂)(OH)(H₂O)₂].", "B3LYP-D4": 2.032}, {"member": "acetohydroxamate, as C₂H₅NO₂", "note": "In [MoO₂(C₂H₄NO₂)(OH)(H₂O)].", "B3LYP-D4": 2.035}, {"member": "catecholate, as C₆H₆O₂", "note": "In [MoO₂(C₆H₅O₂)(OH)(H₂O)].", "B3LYP-D4": 1.963}, {"member": "citrate, as C₆H₈O₇", "note": "In [MoO₂(C₆H₇O₇)(OH)].", "B3LYP-D4": 1.944}, {"member": "ethylene glycol, as C₂H₆O₂", "note": "In [MoO₂(C₂H₅O₂)(OH)(H₂O)].", "B3LYP-D4": 1.924}, {"member": "fluoride, as HF", "note": "In [MoO₂F(OH)(H₂O)₂].", "B3LYP-D4": 1.928}, {"member": "glycinate, as C₂H₅NO₂", "note": "In [MoO₂(C₂H₄NO₂)(OH)(H₂O)].", "B3LYP-D4": 2.042}, {"member": "glycolate, as C₂H₄O₃", "note": "In [MoO₂(C₂H₃O₃)(OH)(H₂O)].", "B3LYP-D4": 2.03}, {"member": "malonate, as C₃H₄O₄", "note": "In [MoO₂(C₃H₃O₄)(OH)(H₂O)].", "B3LYP-D4": 2.141}, {"member": "maltolate, as C₆H₆O₃", "note": "In [MoO₂(C₆H₅O₃)(OH)(H₂O)].", "B3LYP-D4": 2.014}, {"member": "oxalate, as C₂H₂O₄", "note": "In [MoO₂(C₂O₄)(H₂O)₂].", "B3LYP-D4": 1.998}, {"member": "peroxide, as H₂O₂", "note": "In [MoO₂(O₂)(H₂O)₂].", "B3LYP-D4": 1.95}, {"member": "phenolate, as C₆H₆O", "note": "In [MoO₂(C₆H₅O)(OH)(H₂O)₂].", "B3LYP-D4": 1.933}, {"member": "phosphate, as H₃PO₄", "note": "In [MoO₂(H₂PO₄)(OH)(H₂O)₂].", "B3LYP-D4": 2.023}, {"member": "picolinate, as C₆H₅NO₂", "note": "In [MoO₂(C₆H₄NO₂)(OH)(H₂O)].", "B3LYP-D4": 2.051}, {"member": "salicylate, as C₇H₆O₃", "note": "In [MoO₂(C₇H₅O₃)(OH)(H₂O)].", "B3LYP-D4": 1.955}, {"member": "silicate, as H₄SiO₄", "note": "In [MoO₂(H₃SiO₄)(OH)(H₂O)₂].", "B3LYP-D4": 1.947}]}]}